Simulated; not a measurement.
{"material": "amorphous Mg₀.₆Nb₀.₄O₁.₆ on GaN", "family": "amorphous insulators on GaN and silicon carbide", "design": {"channel": "GaN", "host": "Mg", "guest": "Nb", "share": 0.4, "nitrogen": 0}, "what": "one periodic stack of amorphous Mg₀.₆Nb₀.₄O₁.₆ and GaN(0001), with two interfaces", "formula": "Ga120Mg27Nb18H18N120O81", "method": "Quenched from the melt with the learned potential PET-MAD, and partly relaxed in r²SCAN with the channel's inner planes held. The barriers use this stack's line-up, HSE06 edges for the channel, and dielectric-dependent PBE0 edges for the vibrating glass. The channel is two mirrored halves, whose backs are capped with hydrogen and face each other across a gap.", "check_against_measurements": {"summary": "Barriers for holes were compared with 18 photoemission values from three groups, mostly of simple oxides on GaN. A change of insulator within one group's values was 0.63 eV off, against 1.03 eV for predicting no change, but among the metal oxides alone it was hardly better than predicting no change. Barriers for electrons failed the same check (1.6 eV off, no better than no change), and oxynitrides, the interface's own dipole and the other properties are unchecked.", "properties": {"barrier for holes": {"bar": "missed, with an error in a change of 0.63 eV, where 0.5 was allowed and predicting no change gives 1.03", "least_change_taken_as_resolved": "0.65 eV"}}, "failed": {"barrier for electrons": "an error in a change of 1.63 eV, against a bar of 0.50 and 1.60 for predicting no change"}}, "known_limit": "Against 12 measured cases on GaN and SiC, ten of this method's conduction edges were within about 0.8 eV, as often high as low. MgO's was about 3 eV too low, and that of an oxide of Al and Ti 1.5 eV too high. So a change in the barrier for electrons between insulators was no better than predicting none.", "caveats": ["By our own rule, a cell is partly crystallised if its cations' strongest Bragg peak is over half a perfect crystal's. Glassy ones have 0.15 to 0.4 of it, and some lie between.", "The hybrid's gaps of these glasses can miss those of real films by about 2 eV either way. Silica's is 9.9 eV against a measured 8.9 (Afanas'ev and Stesmans, 2000), and MgO's barriers on GaN are 2.3 eV for holes and 0.1 for electrons, against a measured 1.2 and 2.8 (Supardan and colleagues, 2019)."], "why_null": "On GaN, this method put the conduction edge about 3 eV too low for MgO, and 1.5 eV too high for an oxide of Al and Ti, so it gives no barrier for electrons for insulators like those.", "against_photoemission": "This very pair wasn't compared. In the check's MgO on GaN, the insulator's conduction edge over the channel's valence edge is 2.91 eV below one group's measured value, and the barrier for holes is 1.12 eV above one group's measured value. This design may miss by another amount.", "quench_ps": 14.1, "partly_crystallised": false, "strongest_bragg_peak_of_the_cations": 0.258, "barriers_ev": {"electrons": null, "holes": 1.297}, "r2scan_gap_at_one_k_point_ev": 2.43, "largest_force_left_ev_angstrom": 0.532, "structure_from_learned_potential": {"lattice_angstrom": [[9.567, 5.524, 0.0], [-9.567, 5.524, 0.0], [0.0, 0.0, 46.374]], "sites_fractional": [["Ga", 0.9972, 0.5019, 0.6044], ["Ga", 0.1652, 0.8362, 0.6058], ["Ga", 0.9933, 0.9993, 0.6044], ["Ga", 0.1616, 0.3317, 0.606], ["Ga", 0.3261, 0.6648, 0.6051], ["Ga", 0.3334, 0.1681, 0.6068], ["Ga", 0.494, 0.4953, 0.6067], ["Ga", 0.6603, 0.8286, 0.6057], ["Ga", 0.4962, 0.0004, 0.6046], ["Ga", 0.6643, 0.3336, 0.6026], ["Ga", 0.8282, 0.6639, 0.6026], ["Ga", 0.8258, 0.1593, 0.6056], ["N", 0.1627, 0.6685, 0.5909], ["N", 0.33, 0.0011, 0.5913], ["N", 0.1634, 0.1652, 0.5921], ["N", 0.3285, 0.4989, 0.592], ["N", 0.4954, 0.8314, 0.5917], ["N", 0.4972, 0.3328, 0.5909], ["N", 0.6596, 0.6629, 0.5913], ["N", 0.8259, 0.9951, 0.5906], ["N", 0.6639, 0.1656, 0.5907], ["N", 0.8315, 0.4994, 0.5897], ["N", 0.9972, 0.8332, 0.5914], ["N", 0.9938, 0.3307, 0.5927], ["Ga", 0.1665, 0.6674, 0.549], ["Ga", 0.3328, 0.0005, 0.5494], ["Ga", 0.1668, 0.1665, 0.5497], ["Ga", 0.333, 0.5, 0.5496], ["Ga", 0.4997, 0.8331, 0.5494], ["Ga", 0.4991, 0.3333, 0.5491], ["Ga", 0.665, 0.666, 0.5492], ["Ga", 0.8322, 0.9991, 0.5489], ["Ga", 0.6665, 0.1662, 0.5489], ["Ga", 0.8335, 0.4999, 0.5482], ["Ga", 0.0004, 0.8336, 0.5491], ["Ga", 0.9993, 0.3327, 0.5497], ["N", 0.0, 0.5, 0.5352], ["N", 0.1667, 0.8333, 0.5352], ["N", 0.0, 0.0, 0.5352], ["N", 0.1667, 0.3333, 0.5352], ["N", 0.3333, 0.6667, 0.5352], ["N", 0.3333, 0.1667, 0.5352], ["N", 0.5, 0.5, 0.5352], ["N", 0.6667, 0.8333, 0.5352], ["N", 0.5, 0.0, 0.5352], ["N", 0.6667, 0.3333, 0.5352], ["N", 0.8333, 0.6667, 0.5352], ["N", 0.8333, 0.1667, 0.5352], ["Ga", 0.0, 0.5, 0.493], ["Ga", 0.1667, 0.8333, 0.493], ["Ga", 0.0, 0.0, 0.493], ["Ga", 0.1667, 0.3333, 0.493], ["Ga", 0.3333, 0.6667, 0.493], ["Ga", 0.3333, 0.1667, 0.493], ["Ga", 0.5, 0.5, 0.493], ["Ga", 0.6667, 0.8333, 0.493], ["Ga", 0.5, 0.0, 0.493], ["Ga", 0.6667, 0.3333, 0.493], ["Ga", 0.8333, 0.6667, 0.493], ["Ga", 0.8333, 0.1667, 0.493], ["N", 0.1667, 0.6667, 0.4792], ["N", 0.3333, 1.0, 0.4792], ["N", 0.1667, 0.1667, 0.4792], ["N", 0.3333, 0.5, 0.4792], ["N", 0.5, 0.8333, 0.4792], ["N", 0.5, 0.3333, 0.4792], ["N", 0.6667, 0.6667, 0.4792], ["N", 0.8333, 1.0, 0.4792], ["N", 0.6667, 0.1667, 0.4792], ["N", 0.8333, 0.5, 0.4792], ["N", 0.0, 0.8333, 0.4792], ["N", 1.0, 0.3333, 0.4792], ["Ga", 0.1667, 0.6667, 0.437], ["Ga", 0.3333, 1.0, 0.437], ["Ga", 0.1667, 0.1667, 0.437], ["Ga", 0.3333, 0.5, 0.437], ["Ga", 0.5, 0.8333, 0.437], ["Ga", 0.5, 0.3333, 0.437], ["Ga", 0.6667, 0.6667, 0.437], ["Ga", 0.8333, 1.0, 0.437], ["Ga", 0.6667, 0.1667, 0.437], ["Ga", 0.8333, 0.5, 0.437], ["Ga", 0.0, 0.8333, 0.437], ["Ga", 1.0, 0.3333, 0.437], ["N", 0.0, 0.5, 0.4232], ["N", 0.1667, 0.8333, 0.4232], ["N", 0.0, 0.0, 0.4232], ["N", 0.1667, 0.3333, 0.4232], ["N", 0.3333, 0.6667, 0.4232], ["N", 0.3333, 0.1667, 0.4232], ["N", 0.5, 0.5, 0.4232], ["N", 0.6667, 0.8333, 0.4232], ["N", 0.5, 0.0, 0.4232], ["N", 0.6667, 0.3333, 0.4232], ["N", 0.8333, 0.6667, 0.4232], ["N", 0.8333, 0.1667, 0.4232], ["Ga", 0.0, 0.5, 0.381], ["Ga", 0.1667, 0.8333, 0.381], ["Ga", 0.0, 0.0, 0.381], ["Ga", 0.1667, 0.3333, 0.381], ["Ga", 0.3333, 0.6667, 0.381], ["Ga", 0.3333, 0.1667, 0.381], ["Ga", 0.5, 0.5, 0.381], ["Ga", 0.6667, 0.8333, 0.381], ["Ga", 0.5, 0.0, 0.381], ["Ga", 0.6667, 0.3333, 0.381], ["Ga", 0.8333, 0.6667, 0.381], ["Ga", 0.8333, 0.1667, 0.381], ["N", 0.1667, 0.6667, 0.3672], ["N", 0.3333, 1.0, 0.3672], ["N", 0.1667, 0.1667, 0.3672], ["N", 0.3333, 0.5, 0.3672], ["N", 0.5, 0.8333, 0.3672], ["N", 0.5, 0.3333, 0.3672], ["N", 0.6667, 0.6667, 0.3672], ["N", 0.8333, 1.0, 0.3672], ["N", 0.6667, 0.1667, 0.3672], ["N", 0.8333, 0.5, 0.3672], ["N", 0.0, 0.8333, 0.3672], ["N", 1.0, 0.3333, 0.3672], ["H", 0.3333, 1.0, 0.3452], ["H", 0.1667, 0.1667, 0.3452], ["H", 0.3333, 0.5, 0.3452], ["H", 0.5, 0.8333, 0.3452], ["H", 0.6667, 0.6667, 0.3452], ["H", 0.6667, 0.1667, 0.3452], ["H", 0.8333, 0.5, 0.3452], ["H", 0.0, 0.8333, 0.3452], ["H", 1.0, 0.3333, 0.3452], ["Ga", 0.0027, 0.5037, 0.0008], ["Ga", 0.1672, 0.8338, 0.9989], ["Ga", 0.0055, 0.0039, 0.0037], ["Ga", 0.168, 0.3368, 0.0022], ["Ga", 0.3373, 0.6739, 0.0025], ["Ga", 0.3391, 0.171, 0.999], ["Ga", 0.5022, 0.503, 0.9993], ["Ga", 0.6801, 0.839, 0.9982], ["Ga", 0.5014, 0.0032, 0.9989], ["Ga", 0.666, 0.3335, 0.9988], ["Ga", 0.8354, 0.6669, 0.0008], ["Ga", 0.8327, 0.1645, 0.9988], ["N", 0.1688, 0.6689, 0.0148], ["N", 0.3339, 0.001, 0.013], ["N", 0.1745, 0.174, 0.0145], ["N", 0.3362, 0.504, 0.0138], ["N", 0.5098, 0.8395, 0.0124], ["N", 0.5019, 0.3381, 0.0138], ["N", 0.6684, 0.6685, 0.0131], ["N", 0.8378, 0.0038, 0.015], ["N", 0.6672, 0.1679, 0.0132], ["N", 0.8334, 0.4985, 0.0139], ["N", 0.0018, 0.833, 0.0144], ["N", 0.9998, 0.3342, 0.0134], ["Ga", 0.1665, 0.6671, 0.0564], ["Ga", 0.3333, 1.0, 0.0554], ["Ga", 0.1687, 0.1679, 0.0565], ["Ga", 0.3343, 0.5004, 0.0562], ["Ga", 0.5026, 0.8354, 0.0554], ["Ga", 0.5003, 0.3339, 0.0557], ["Ga", 0.6668, 0.6672, 0.0556], ["Ga", 0.8331, 0.0005, 0.0564], ["Ga", 0.6668, 0.167, 0.0554], ["Ga", 0.8326, 0.4991, 0.0559], ["Ga", 0.0005, 0.8325, 0.0563], ["Ga", 0.9991, 0.333, 0.0559], ["N", 0.0, 0.5, 0.0698], ["N", 0.1667, 0.8333, 0.0698], ["N", 0.0, 0.0, 0.0698], ["N", 0.1667, 0.3333, 0.0698], ["N", 0.3333, 0.6667, 0.0698], ["N", 0.3333, 0.1667, 0.0698], ["N", 0.5, 0.5, 0.0698], ["N", 0.6667, 0.8333, 0.0698], ["N", 0.5, 0.0, 0.0698], ["N", 0.6667, 0.3333, 0.0698], ["N", 0.8333, 0.6667, 0.0698], ["N", 0.8333, 0.1667, 0.0698], ["Ga", 0.0, 0.5, 0.112], ["Ga", 0.1667, 0.8333, 0.112], ["Ga", 0.0, 0.0, 0.112], ["Ga", 0.1667, 0.3333, 0.112], ["Ga", 0.3333, 0.6667, 0.112], ["Ga", 0.3333, 0.1667, 0.112], ["Ga", 0.5, 0.5, 0.112], ["Ga", 0.6667, 0.8333, 0.112], ["Ga", 0.5, 0.0, 0.112], ["Ga", 0.6667, 0.3333, 0.112], ["Ga", 0.8333, 0.6667, 0.112], ["Ga", 0.8333, 0.1667, 0.112], ["N", 0.1667, 0.6667, 0.1258], ["N", 0.3333, 1.0, 0.1258], ["N", 0.1667, 0.1667, 0.1258], ["N", 0.3333, 0.5, 0.1258], ["N", 0.5, 0.8333, 0.1258], ["N", 0.5, 0.3333, 0.1258], ["N", 0.6667, 0.6667, 0.1258], ["N", 0.8333, 1.0, 0.1258], ["N", 0.6667, 0.1667, 0.1258], ["N", 0.8333, 0.5, 0.1258], ["N", 0.0, 0.8333, 0.1258], ["N", 1.0, 0.3333, 0.1258], ["Ga", 0.1667, 0.6667, 0.168], ["Ga", 0.3333, 1.0, 0.168], ["Ga", 0.1667, 0.1667, 0.168], ["Ga", 0.3333, 0.5, 0.168], ["Ga", 0.5, 0.8333, 0.168], ["Ga", 0.5, 0.3333, 0.168], ["Ga", 0.6667, 0.6667, 0.168], ["Ga", 0.8333, 1.0, 0.168], ["Ga", 0.6667, 0.1667, 0.168], ["Ga", 0.8333, 0.5, 0.168], ["Ga", 0.0, 0.8333, 0.168], ["Ga", 1.0, 0.3333, 0.168], ["N", 0.0, 0.5, 0.1818], ["N", 0.1667, 0.8333, 0.1818], ["N", 0.0, 0.0, 0.1818], ["N", 0.1667, 0.3333, 0.1818], ["N", 0.3333, 0.6667, 0.1818], ["N", 0.3333, 0.1667, 0.1818], ["N", 0.5, 0.5, 0.1818], ["N", 0.6667, 0.8333, 0.1818], ["N", 0.5, 0.0, 0.1818], ["N", 0.6667, 0.3333, 0.1818], ["N", 0.8333, 0.6667, 0.1818], ["N", 0.8333, 0.1667, 0.1818], ["Ga", 0.0, 0.5, 0.224], ["Ga", 0.1667, 0.8333, 0.224], ["Ga", 0.0, 0.0, 0.224], ["Ga", 0.1667, 0.3333, 0.224], ["Ga", 0.3333, 0.6667, 0.224], ["Ga", 0.3333, 0.1667, 0.224], ["Ga", 0.5, 0.5, 0.224], ["Ga", 0.6667, 0.8333, 0.224], ["Ga", 0.5, 0.0, 0.224], ["Ga", 0.6667, 0.3333, 0.224], ["Ga", 0.8333, 0.6667, 0.224], ["Ga", 0.8333, 0.1667, 0.224], ["N", 0.1667, 0.6667, 0.2378], ["N", 0.3333, 1.0, 0.2378], ["N", 0.1667, 0.1667, 0.2378], ["N", 0.3333, 0.5, 0.2378], ["N", 0.5, 0.8333, 0.2378], ["N", 0.5, 0.3333, 0.2378], ["N", 0.6667, 0.6667, 0.2378], ["N", 0.8333, 1.0, 0.2378], ["N", 0.6667, 0.1667, 0.2378], ["N", 0.8333, 0.5, 0.2378], ["N", 0.0, 0.8333, 0.2378], ["N", 1.0, 0.3333, 0.2378], ["H", 0.3333, 1.0, 0.2598], ["H", 0.1667, 0.1667, 0.2598], ["H", 0.3333, 0.5, 0.2598], ["H", 0.5, 0.8333, 0.2598], ["H", 0.6667, 0.6667, 0.2598], ["H", 0.6667, 0.1667, 0.2598], ["H", 0.8333, 0.5, 0.2598], ["H", 0.0, 0.8333, 0.2598], ["H", 1.0, 0.3333, 0.2598], ["O", 0.3088, 0.6835, 0.6447], ["O", 0.1998, 0.17, 0.692], ["O", 0.7068, 0.4855, 0.8073], ["O", 0.8466, 0.5086, 0.9142], ["O", 0.5158, 0.3093, 0.7421], ["Nb", 0.3631, 0.2954, 0.7592], ["Nb", 0.9717, 0.9355, 0.8391], ["Mg", 0.7501, 0.8964, 0.7744], ["O", 0.3397, 0.4565, 0.6969], ["O", 0.5633, 0.8753, 0.8546], ["O", 0.967, 0.6049, 0.8009], ["O", 0.0367, 0.1081, 0.9162], ["Mg", 0.9426, 0.1576, 0.8851], ["Nb", 0.4974, 0.1622, 0.9328], ["O", 0.8202, 0.3521, 0.6918], ["O", 0.1736, 0.3569, 0.9597], ["O", 0.3579, 0.4635, 0.7561], ["Mg", 0.0448, 0.9712, 0.7718], ["O", 0.612, 0.6175, 0.9036], ["O", 0.9264, 0.1279, 0.6935], ["O", 0.7252, 0.1766, 0.7424], ["O", 0.3776, 0.2756, 0.7986], ["Nb", 0.8271, 0.4946, 0.667], ["O", 0.4956, 0.0044, 0.9581], ["Nb", 0.8167, 0.9767, 0.6714], ["O", 0.1336, 0.7079, 0.908], ["O", 0.6465, 0.1635, 0.9139], ["O", 0.2741, 0.5625, 0.9087], ["O", 0.9811, 0.7799, 0.7543], ["O", 0.9714, 0.8243, 0.9184], ["Mg", 0.2311, 0.4966, 0.7301], ["Mg", 0.1973, 0.192, 0.9413], ["Mg", 0.3502, 0.0236, 0.6671], ["O", 0.136, 0.5365, 0.6961], ["Mg", 0.9084, 0.2089, 0.7634], ["O", 0.0011, 0.5354, 0.6443], ["O", 0.77, 0.0212, 0.8076], ["Mg", 0.8653, 0.691, 0.7181], ["Nb", 0.6237, 0.796, 0.8851], ["O", 0.4147, 0.9837, 0.7484], ["Nb", 0.1727, 0.6845, 0.6726], ["O", 0.2418, 0.4228, 0.8283], ["Mg", 0.9858, 0.3316, 0.6977], ["O", 0.2143, 0.6523, 0.8497], ["Mg", 0.1121, 0.7351, 0.8295], ["O", 0.2662, 0.6761, 0.7547], ["Mg", 0.9795, 0.3271, 0.9429], ["O", 0.917, 0.0343, 0.7555], ["O", 0.046, 0.113, 0.8566], ["Nb", 0.8062, 0.6397, 0.7801], ["Mg", 0.6926, 0.3505, 0.7258], ["O", 0.8771, 0.816, 0.8034], ["Nb", 0.3019, 0.3245, 0.6693], ["O", 0.2196, 0.8236, 0.7944], ["Mg", 0.1498, 0.8889, 0.8953], ["Nb", 0.6633, 0.0502, 0.833], ["O", 0.714, 0.5291, 0.6924], ["Mg", 0.4856, 0.84, 0.6628], ["O", 0.7388, 0.8679, 0.9596], ["O", 0.4857, 0.4824, 0.6462], ["O", 0.8066, 0.5292, 0.7485], ["O", 0.9212, 0.4631, 0.8552], ["Mg", 0.4825, 0.6568, 0.7635], ["O", 0.4967, 0.0076, 0.6442], ["O", 0.7952, 0.1153, 0.6447], ["O", 0.348, 0.1762, 0.9593], ["Nb", 0.9069, 0.9381, 0.9344], ["Mg", 0.5354, 0.3175, 0.8216], ["O", 0.1648, 0.3293, 0.6458], ["Mg", 0.6638, 0.1683, 0.6632], ["O", 0.6318, 0.3234, 0.96], ["O", 0.105, 0.0492, 0.81], ["O", 0.5647, 0.8662, 0.7544], ["O", 0.6739, 0.6859, 0.7663], ["O", 0.3385, 0.6747, 0.9619], ["Mg", 0.0908, 0.684, 0.7649], ["O", 0.3163, 0.356, 0.9123], ["O", 0.6407, 0.8081, 0.6463], ["Nb", 0.3304, 0.5227, 0.9416], ["O", 0.1638, 0.853, 0.6462], ["Mg", 0.6679, 0.0092, 0.9361], ["O", 0.1999, 0.1324, 0.7505], ["O", 0.9826, 0.3427, 0.9018], ["O", 0.538, 0.1262, 0.6977], ["O", 0.6992, 0.3447, 0.6423], ["O", 0.3391, 0.0176, 0.9127], ["Nb", 0.3438, 0.6059, 0.8353], ["Mg", 0.2225, 0.2324, 0.8289], ["Nb", 0.9842, 0.6456, 0.9371], ["O", 0.8179, 0.6508, 0.6425], ["O", 0.7799, 0.9617, 0.9067], ["O", 0.5499, 0.3435, 0.9078], ["O", 0.9931, 0.6796, 0.6875], ["Mg", 0.0998, 0.5341, 0.8849], ["O", 0.3496, 0.1827, 0.6463], ["Mg", 0.6687, 0.5019, 0.9377], ["O", 0.0388, 0.0226, 0.9649], ["Nb", 0.5775, 0.025, 0.7256], ["O", 0.1562, 0.7976, 0.9602], ["O", 0.9169, 0.3282, 0.7966], ["Nb", 0.3872, 0.8545, 0.778], ["Nb", 0.8477, 0.4135, 0.8185], ["O", 0.0566, 0.3195, 0.7353], ["O", 0.4276, 0.703, 0.8012], ["O", 0.9523, 0.9735, 0.6438], ["Mg", 0.9803, 0.8245, 0.6611], ["O", 0.8285, 0.8223, 0.6897], ["O", 0.4709, 0.6033, 0.863], ["Mg", 0.6518, 0.6398, 0.6647], ["O", 0.5171, 0.8256, 0.9126], ["O", 0.8354, 0.6488, 0.9611], ["Mg", 0.063, 0.144, 0.7244], ["O", 0.8333, 0.1572, 0.9596], ["Nb", 0.4661, 0.4317, 0.8877], ["Mg", 0.3279, 0.8253, 0.9345], ["O", 0.3226, 0.8387, 0.6893], ["O", 0.6373, 0.946, 0.6933], ["O", 0.7837, 0.1563, 0.8628], ["O", 0.4958, 0.9816, 0.8076], ["O", 0.0015, 0.5041, 0.9603], ["O", 0.422, 0.3268, 0.8542], ["O", 0.7927, 0.8451, 0.8598], ["Mg", 0.8013, 0.3209, 0.8895], ["O", 0.494, 0.5184, 0.9583], ["O", 0.0745, 0.8555, 0.8554], ["O", 0.6633, 0.2444, 0.827]]}, "structure_after_r2scan": {"lattice_angstrom": [[9.567, 5.524, 0.0], [-9.567, 5.524, 0.0], [0.0, 0.0, 46.374]], "sites_fractional": [["Ga", 0.9991, 0.5023, 0.6044], ["Ga", 0.1674, 0.8361, 0.6058], ["Ga", 0.9952, 0.9987, 0.6045], ["Ga", 0.1669, 0.3339, 0.6071], ["Ga", 0.3286, 0.6657, 0.6044], ["Ga", 0.3339, 0.169, 0.6091], ["Ga", 0.4998, 0.4965, 0.6047], ["Ga", 0.6627, 0.8288, 0.6058], ["Ga", 0.4988, 1.0, 0.6046], ["Ga", 0.6658, 0.3327, 0.6028], ["Ga", 0.83, 0.6634, 0.6029], ["Ga", 0.8294, 0.1597, 0.606], ["N", 0.1643, 0.6686, 0.5907], ["N", 0.3323, 0.0031, 0.5921], ["N", 0.1656, 0.1665, 0.5929], ["N", 0.3323, 0.4998, 0.5919], ["N", 0.4981, 0.8316, 0.5915], ["N", 0.4976, 0.3296, 0.591], ["N", 0.6637, 0.6649, 0.5908], ["N", 0.8283, 0.9955, 0.5908], ["N", 0.6671, 0.1656, 0.5909], ["N", 0.8328, 0.499, 0.5898], ["N", 0.9989, 0.8328, 0.5914], ["N", 0.9983, 0.3316, 0.5933], ["Ga", 0.1665, 0.6675, 0.5489], ["Ga", 0.3332, 0.0011, 0.5498], ["Ga", 0.1675, 0.167, 0.5502], ["Ga", 0.3329, 0.4998, 0.5495], ["Ga", 0.5001, 0.8333, 0.5493], ["Ga", 0.4989, 0.3321, 0.5492], ["Ga", 0.6659, 0.6667, 0.5489], ["Ga", 0.8323, 0.9992, 0.5491], ["Ga", 0.667, 0.1662, 0.549], ["Ga", 0.8334, 0.4999, 0.5483], ["Ga", 0.0005, 0.8335, 0.5492], ["Ga", 0.9999, 0.3327, 0.55], ["N", 0.0, 0.5, 0.5352], ["N", 0.1667, 0.8333, 0.5352], ["N", 0.0, 0.0, 0.5352], ["N", 0.1667, 0.3333, 0.5352], ["N", 0.3333, 0.6667, 0.5352], ["N", 0.3333, 0.1667, 0.5352], ["N", 0.5, 0.5, 0.5352], ["N", 0.6667, 0.8333, 0.5352], ["N", 0.5, 0.0, 0.5352], ["N", 0.6667, 0.3333, 0.5352], ["N", 0.8333, 0.6667, 0.5352], ["N", 0.8333, 0.1667, 0.5352], ["Ga", 0.0, 0.5, 0.493], ["Ga", 0.1667, 0.8333, 0.493], ["Ga", 0.0, 0.0, 0.493], ["Ga", 0.1667, 0.3333, 0.493], ["Ga", 0.3333, 0.6667, 0.493], ["Ga", 0.3333, 0.1667, 0.493], ["Ga", 0.5, 0.5, 0.493], ["Ga", 0.6667, 0.8333, 0.493], ["Ga", 0.5, 0.0, 0.493], ["Ga", 0.6667, 0.3333, 0.493], ["Ga", 0.8333, 0.6667, 0.493], ["Ga", 0.8333, 0.1667, 0.493], ["N", 0.1667, 0.6667, 0.4792], ["N", 0.3333, 1.0, 0.4792], ["N", 0.1667, 0.1667, 0.4792], ["N", 0.3333, 0.5, 0.4792], ["N", 0.5, 0.8333, 0.4792], ["N", 0.5, 0.3333, 0.4792], ["N", 0.6667, 0.6667, 0.4792], ["N", 0.8333, 1.0, 0.4792], ["N", 0.6667, 0.1667, 0.4792], ["N", 0.8333, 0.5, 0.4792], ["N", 0.0, 0.8333, 0.4792], ["N", 1.0, 0.3333, 0.4792], ["Ga", 0.1667, 0.6667, 0.437], ["Ga", 0.3333, 1.0, 0.437], ["Ga", 0.1667, 0.1667, 0.437], ["Ga", 0.3333, 0.5, 0.437], ["Ga", 0.5, 0.8333, 0.437], ["Ga", 0.5, 0.3333, 0.437], ["Ga", 0.6667, 0.6667, 0.437], ["Ga", 0.8333, 1.0, 0.437], ["Ga", 0.6667, 0.1667, 0.437], ["Ga", 0.8333, 0.5, 0.437], ["Ga", 0.0, 0.8333, 0.437], ["Ga", 1.0, 0.3333, 0.437], ["N", 0.0, 0.5, 0.4232], ["N", 0.1667, 0.8333, 0.4232], ["N", 0.0, 0.0, 0.4232], ["N", 0.1667, 0.3333, 0.4232], ["N", 0.3333, 0.6667, 0.4232], ["N", 0.3333, 0.1667, 0.4232], ["N", 0.5, 0.5, 0.4232], ["N", 0.6667, 0.8333, 0.4232], ["N", 0.5, 0.0, 0.4232], ["N", 0.6667, 0.3333, 0.4232], ["N", 0.8333, 0.6667, 0.4232], ["N", 0.8333, 0.1667, 0.4232], ["Ga", 0.0, 0.5, 0.381], ["Ga", 0.1667, 0.8333, 0.381], ["Ga", 0.0, 0.0, 0.381], ["Ga", 0.1667, 0.3333, 0.381], ["Ga", 0.3333, 0.6667, 0.381], ["Ga", 0.3333, 0.1667, 0.381], ["Ga", 0.5, 0.5, 0.381], ["Ga", 0.6667, 0.8333, 0.381], ["Ga", 0.5, 0.0, 0.381], ["Ga", 0.6667, 0.3333, 0.381], ["Ga", 0.8333, 0.6667, 0.381], ["Ga", 0.8333, 0.1667, 0.381], ["N", 0.1667, 0.6667, 0.3672], ["N", 0.3333, 1.0, 0.3672], ["N", 0.1667, 0.1667, 0.3672], ["N", 0.3333, 0.5, 0.3672], ["N", 0.5, 0.8333, 0.3672], ["N", 0.5, 0.3333, 0.3672], ["N", 0.6667, 0.6667, 0.3672], ["N", 0.8333, 1.0, 0.3672], ["N", 0.6667, 0.1667, 0.3672], ["N", 0.8333, 0.5, 0.3672], ["N", 0.0, 0.8333, 0.3672], ["N", 1.0, 0.3333, 0.3672], ["H", 0.3333, 1.0, 0.3452], ["H", 0.1667, 0.1667, 0.3452], ["H", 0.3333, 0.5, 0.3452], ["H", 0.5, 0.8333, 0.3452], ["H", 0.6667, 0.6667, 0.3452], ["H", 0.6667, 0.1667, 0.3452], ["H", 0.8333, 0.5, 0.3452], ["H", 0.0, 0.8333, 0.3452], ["H", 1.0, 0.3333, 0.3452], ["Ga", 0.0017, 0.5016, 0.0004], ["Ga", 0.1655, 0.8312, 0.9988], ["Ga", 0.0046, 0.0023, 0.0033], ["Ga", 0.168, 0.3357, 0.0017], ["Ga", 0.3362, 0.6711, 0.002], ["Ga", 0.3382, 0.1687, 0.9986], ["Ga", 0.5017, 0.5012, 0.9989], ["Ga", 0.6794, 0.8371, 0.9982], ["Ga", 0.5005, 0.0009, 0.9987], ["Ga", 0.6648, 0.3313, 0.9984], ["Ga", 0.8342, 0.6648, 0.0005], ["Ga", 0.8316, 0.1624, 0.9986], ["N", 0.1682, 0.6667, 0.0146], ["N", 0.333, 0.999, 0.0128], ["N", 0.174, 0.1724, 0.0142], ["N", 0.336, 0.5023, 0.0137], ["N", 0.5086, 0.837, 0.0123], ["N", 0.5011, 0.3361, 0.0135], ["N", 0.6677, 0.6667, 0.0131], ["N", 0.8373, 0.0022, 0.0149], ["N", 0.6664, 0.1661, 0.0131], ["N", 0.8326, 0.4967, 0.0136], ["N", 0.0006, 0.8313, 0.0142], ["N", 0.9995, 0.3325, 0.0132], ["Ga", 0.1664, 0.6668, 0.0562], ["Ga", 0.3332, 0.9998, 0.0552], ["Ga", 0.1687, 0.1679, 0.0562], ["Ga", 0.3342, 0.5002, 0.0561], ["Ga", 0.5024, 0.835, 0.0553], ["Ga", 0.5002, 0.3338, 0.0554], ["Ga", 0.6667, 0.6669, 0.0555], ["Ga", 0.8331, 0.0004, 0.0562], ["Ga", 0.6666, 0.1669, 0.0552], ["Ga", 0.8326, 0.4989, 0.0557], ["Ga", 0.0002, 0.8323, 0.0561], ["Ga", 0.9992, 0.3328, 0.0557], ["N", 0.0, 0.5, 0.0698], ["N", 0.1667, 0.8333, 0.0698], ["N", 0.0, 0.0, 0.0698], ["N", 0.1667, 0.3333, 0.0698], ["N", 0.3333, 0.6667, 0.0698], ["N", 0.3333, 0.1667, 0.0698], ["N", 0.5, 0.5, 0.0698], ["N", 0.6667, 0.8333, 0.0698], ["N", 0.5, 0.0, 0.0698], ["N", 0.6667, 0.3333, 0.0698], ["N", 0.8333, 0.6667, 0.0698], ["N", 0.8333, 0.1667, 0.0698], ["Ga", 0.0, 0.5, 0.112], ["Ga", 0.1667, 0.8333, 0.112], ["Ga", 0.0, 0.0, 0.112], ["Ga", 0.1667, 0.3333, 0.112], ["Ga", 0.3333, 0.6667, 0.112], ["Ga", 0.3333, 0.1667, 0.112], ["Ga", 0.5, 0.5, 0.112], ["Ga", 0.6667, 0.8333, 0.112], ["Ga", 0.5, 0.0, 0.112], ["Ga", 0.6667, 0.3333, 0.112], ["Ga", 0.8333, 0.6667, 0.112], ["Ga", 0.8333, 0.1667, 0.112], ["N", 0.1667, 0.6667, 0.1258], ["N", 0.3333, 1.0, 0.1258], ["N", 0.1667, 0.1667, 0.1258], ["N", 0.3333, 0.5, 0.1258], ["N", 0.5, 0.8333, 0.1258], ["N", 0.5, 0.3333, 0.1258], ["N", 0.6667, 0.6667, 0.1258], ["N", 0.8333, 1.0, 0.1258], ["N", 0.6667, 0.1667, 0.1258], ["N", 0.8333, 0.5, 0.1258], ["N", 0.0, 0.8333, 0.1258], ["N", 1.0, 0.3333, 0.1258], ["Ga", 0.1667, 0.6667, 0.168], ["Ga", 0.3333, 1.0, 0.168], ["Ga", 0.1667, 0.1667, 0.168], ["Ga", 0.3333, 0.5, 0.168], ["Ga", 0.5, 0.8333, 0.168], ["Ga", 0.5, 0.3333, 0.168], ["Ga", 0.6667, 0.6667, 0.168], ["Ga", 0.8333, 1.0, 0.168], ["Ga", 0.6667, 0.1667, 0.168], ["Ga", 0.8333, 0.5, 0.168], ["Ga", 0.0, 0.8333, 0.168], ["Ga", 1.0, 0.3333, 0.168], ["N", 0.0, 0.5, 0.1818], ["N", 0.1667, 0.8333, 0.1818], ["N", 0.0, 0.0, 0.1818], ["N", 0.1667, 0.3333, 0.1818], ["N", 0.3333, 0.6667, 0.1818], ["N", 0.3333, 0.1667, 0.1818], ["N", 0.5, 0.5, 0.1818], ["N", 0.6667, 0.8333, 0.1818], ["N", 0.5, 0.0, 0.1818], ["N", 0.6667, 0.3333, 0.1818], ["N", 0.8333, 0.6667, 0.1818], ["N", 0.8333, 0.1667, 0.1818], ["Ga", 0.0, 0.5, 0.224], ["Ga", 0.1667, 0.8333, 0.224], ["Ga", 0.0, 0.0, 0.224], ["Ga", 0.1667, 0.3333, 0.224], ["Ga", 0.3333, 0.6667, 0.224], ["Ga", 0.3333, 0.1667, 0.224], ["Ga", 0.5, 0.5, 0.224], ["Ga", 0.6667, 0.8333, 0.224], ["Ga", 0.5, 0.0, 0.224], ["Ga", 0.6667, 0.3333, 0.224], ["Ga", 0.8333, 0.6667, 0.224], ["Ga", 0.8333, 0.1667, 0.224], ["N", 0.1667, 0.6667, 0.2378], ["N", 0.3333, 1.0, 0.2378], ["N", 0.1667, 0.1667, 0.2378], ["N", 0.3333, 0.5, 0.2378], ["N", 0.5, 0.8333, 0.2378], ["N", 0.5, 0.3333, 0.2378], ["N", 0.6667, 0.6667, 0.2378], ["N", 0.8333, 1.0, 0.2378], ["N", 0.6667, 0.1667, 0.2378], ["N", 0.8333, 0.5, 0.2378], ["N", 0.0, 0.8333, 0.2378], ["N", 1.0, 0.3333, 0.2378], ["H", 0.3333, 1.0, 0.2598], ["H", 0.1667, 0.1667, 0.2598], ["H", 0.3333, 0.5, 0.2598], ["H", 0.5, 0.8333, 0.2598], ["H", 0.6667, 0.6667, 0.2598], ["H", 0.6667, 0.1667, 0.2598], ["H", 0.8333, 0.5, 0.2598], ["H", 0.0, 0.8333, 0.2598], ["H", 1.0, 0.3333, 0.2598], ["O", 0.3103, 0.6853, 0.6437], ["O", 0.27, 0.2671, 0.7042], ["O", 0.7035, 0.4753, 0.806], ["O", 0.8402, 0.5012, 0.9142], ["O", 0.5244, 0.3, 0.7412], ["Nb", 0.3621, 0.2877, 0.7519], ["Nb", 0.973, 0.9324, 0.8394], ["Mg", 0.7507, 0.8971, 0.7731], ["O", 0.411, 0.5408, 0.6888], ["O", 0.5575, 0.8608, 0.8542], ["O", 0.9655, 0.5963, 0.8014], ["O", 0.0319, 0.1039, 0.9161], ["Mg", 0.9369, 0.1499, 0.8846], ["Nb", 0.4955, 0.1566, 0.9323], ["O", 0.8237, 0.3493, 0.6914], ["O", 0.1748, 0.3548, 0.9593], ["O", 0.3694, 0.4645, 0.7497], ["Mg", 0.0481, 0.9676, 0.7717], ["O", 0.6079, 0.6015, 0.9025], ["O", 0.9497, 0.1287, 0.6925], ["O", 0.7293, 0.1756, 0.7423], ["O", 0.3716, 0.2781, 0.7926], ["Nb", 0.8264, 0.4924, 0.6669], ["O", 0.4923, 0.9971, 0.9581], ["Nb", 0.824, 0.9774, 0.6716], ["O", 0.1285, 0.6992, 0.908], ["O", 0.6435, 0.1537, 0.9142], ["O", 0.27, 0.5542, 0.9079], ["O", 0.9827, 0.7775, 0.7549], ["O", 0.9697, 0.8192, 0.9183], ["Mg", 0.2376, 0.5038, 0.7284], ["Mg", 0.1949, 0.1878, 0.9406], ["Mg", 0.3587, 0.023, 0.667], ["O", 0.1429, 0.5301, 0.6938], ["Mg", 0.9135, 0.2133, 0.7634], ["O", 0.0009, 0.534, 0.6441], ["O", 0.7673, 0.0067, 0.8087], ["Mg", 0.8691, 0.6891, 0.7185], ["Nb", 0.6215, 0.7833, 0.8844], ["O", 0.4167, 0.9788, 0.748], ["Nb", 0.1756, 0.6828, 0.6718], ["O", 0.2422, 0.4204, 0.8263], ["Mg", 0.9899, 0.3291, 0.6968], ["O", 0.2119, 0.6438, 0.8491], ["Mg", 0.1113, 0.7294, 0.8293], ["O", 0.2622, 0.6709, 0.7532], ["Mg", 0.9782, 0.3213, 0.9424], ["O", 0.9221, 0.0384, 0.756], ["O", 0.0438, 0.11, 0.856], ["Nb", 0.8109, 0.6367, 0.7807], ["Mg", 0.7063, 0.3506, 0.727], ["O", 0.8806, 0.8053, 0.8048], ["Nb", 0.3399, 0.3709, 0.67], ["O", 0.2179, 0.8134, 0.7938], ["Mg", 0.1473, 0.8812, 0.8953], ["Nb", 0.6579, 0.0383, 0.8327], ["O", 0.7172, 0.5275, 0.6932], ["Mg", 0.4887, 0.8339, 0.6636], ["O", 0.7363, 0.8639, 0.9596], ["O", 0.5085, 0.4794, 0.6439], ["O", 0.8219, 0.5277, 0.7487], ["O", 0.9123, 0.4532, 0.8556], ["Mg", 0.4915, 0.6511, 0.7622], ["O", 0.5028, 0.0052, 0.6442], ["O", 0.8046, 0.1185, 0.6453], ["O", 0.3457, 0.1713, 0.9587], ["Nb", 0.9039, 0.9335, 0.9341], ["Mg", 0.5252, 0.3038, 0.8167], ["O", 0.1887, 0.3461, 0.6472], ["Mg", 0.6692, 0.1663, 0.6636], ["O", 0.6286, 0.3167, 0.9595], ["O", 0.1055, 0.0435, 0.8099], ["O", 0.5668, 0.8612, 0.7531], ["O", 0.6837, 0.6877, 0.7654], ["O", 0.3341, 0.6671, 0.9615], ["Mg", 0.0844, 0.6718, 0.7646], ["O", 0.3151, 0.3498, 0.911], ["O", 0.6464, 0.8101, 0.6463], ["Nb", 0.3315, 0.5191, 0.9405], ["O", 0.1647, 0.8492, 0.6461], ["Mg", 0.6642, 0.999, 0.936], ["O", 0.1988, 0.1124, 0.7482], ["O", 0.9773, 0.335, 0.9014], ["O", 0.5394, 0.1189, 0.6973], ["O", 0.6999, 0.3412, 0.6424], ["O", 0.3367, 0.007, 0.9129], ["Nb", 0.344, 0.6018, 0.8342], ["Mg", 0.2242, 0.2315, 0.8257], ["Nb", 0.9786, 0.6387, 0.9368], ["O", 0.8178, 0.6476, 0.6428], ["O", 0.777, 0.9532, 0.9062], ["O", 0.5439, 0.3299, 0.9064], ["O", 0.9961, 0.6766, 0.6877], ["Mg", 0.0961, 0.526, 0.8844], ["O", 0.3424, 0.1824, 0.649], ["Mg", 0.6625, 0.4945, 0.9366], ["O", 0.0371, 0.0195, 0.9646], ["Nb", 0.5807, 0.0228, 0.7258], ["O", 0.1502, 0.7918, 0.9603], ["O", 0.9144, 0.3204, 0.7973], ["Nb", 0.3839, 0.845, 0.777], ["Nb", 0.8413, 0.4036, 0.8187], ["O", 0.0603, 0.3248, 0.7352], ["O", 0.4249, 0.6932, 0.7992], ["O", 0.9553, 0.9691, 0.6437], ["Mg", 0.9797, 0.8176, 0.661], ["O", 0.8318, 0.8212, 0.6899], ["O", 0.4683, 0.5917, 0.8618], ["Mg", 0.6478, 0.6408, 0.6671], ["O", 0.5179, 0.8117, 0.9128], ["O", 0.8306, 0.6435, 0.9608], ["Mg", 0.0724, 0.1536, 0.7258], ["O", 0.831, 0.1526, 0.9594], ["Nb", 0.4615, 0.4192, 0.8854], ["Mg", 0.3212, 0.8206, 0.9354], ["O", 0.3253, 0.8341, 0.6891], ["O", 0.6487, 0.9503, 0.6933], ["O", 0.775, 0.1467, 0.8626], ["O", 0.4932, 0.97, 0.807], ["O", 0.9978, 0.4981, 0.96], ["O", 0.4187, 0.3152, 0.8514], ["O", 0.7929, 0.8393, 0.8602], ["Mg", 0.7956, 0.3132, 0.8896], ["O", 0.4931, 0.512, 0.9581], ["O", 0.0769, 0.8524, 0.8553], ["O", 0.6563, 0.2333, 0.825]]}, "definitions": "The barrier for holes is the channel's valence edge less the insulator's, and that for electrons is the insulator's conduction edge less the channel's. By our own rule, the glass's valence edge passes over one filled level for every 20 anions, which in oxides usually puts it 0.2 to 0.7 eV under the highest, and with nitrogen can put it further. Its conduction edge passes over up to as many empty levels that are spread over fewer than ten atoms.", "run_times": ["r²SCAN and HSE06 on the channel's crystal (4 atoms): 11 s on 16 vCPUs (Intel Xeon).", "melt, quench and vibrations of the glass with PET-MAD, 6 runs (117 atoms): 2,154 to 2,867 s each on 4 vCPUs (AMD EPYC).", "r²SCAN relaxation of the glass in the DFT code, 6 runs (117 atoms): 114 to 798 s each on 16 vCPUs (AMD EPYC, Intel Xeon).", "levels of the glass in the DFT code, once with HSE06 and twice with dielectric-dependent PBE0, 6 runs (117 atoms): 265 to 1,353 s each on 16 vCPUs (AMD EPYC, Intel Xeon).", "melt and quench of the insulator on the channel with PET-MAD, 10 runs (294 atoms): 858 to 2,534 s each on 16 vCPUs (AMD EPYC, Intel Xeon).", "r²SCAN relaxation of the stack in the DFT code, 10 runs (384 atoms): 367 to 1,174 s each on 16 vCPUs (AMD EPYC, Intel Xeon)."]}